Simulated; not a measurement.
{"formula": "LuCuO3", "space_group": "Pnma", "property": "phonon spectrum", "method": {"name": "harmonic phonons by finite displacements in r²SCAN", "program": "The DFT code for the forces and phonopy 4.13 for the interpolation, with our own scripts for the force constants and sums", "known_error": "In our tests of r²SCAN on insulators without moments, the highest optical frequency at Γ, without any longitudinal shift, was typically 1.3% from the measured one (91 crystals) and the entropy at 298 K 1.2% (62), with nine in ten within about 6 and 4%, but one soft polar mode was 30% too low."}, "notes": ["The force constants are from frozen waves at 9 distinct wavevectors, on a superlattice that is at least 15 Å across.", "The LO–TO splitting is from Born charges and ε∞ found by perturbation theory with r²SCAN.", "The optical frequencies at Γ are without the shift of the longitudinal modes.", "The sums over the modes are given whether or not the crystal survives to each temperature, and leave out anharmonicity and thermal expansion.", "An instability between the calculated wavevectors could be missed, as could a weak one to a uniform strain.", "The Debye temperature is that of a Debye spectrum with the same mean frequency, and can lie far from the usual one, which rests on the sound waves.", "The dispersion's lines are in the reciprocal axes of the conventional cell, and run from Γ up to the wave that doubles the primitive cell. A point with * is interpolated, which is least sure for the lowest branches, and can make a real mode imaginary. At ζ = 0 the longitudinal modes have their shift for that direction.", "Wavevectors q are in the reciprocal axes of the conventional cell."], "caution": "The crystal's structure or ground state is in some doubt; see the notes after the results.", "values": {"has_imaginary_modes": false, "highest_frequency_cm-1": 675, "optical_frequencies_at_gamma_cm-1": [78, 80, 104, 108, 116, 133, 139, 156, 160, 161, 162, 168, 175, 180, 187, 188, 209, 226, 240, 275, 291, 312, 320, 331, 333, 334, 337, 337, 344, 347, 364, 373, 377, 384, 388, 399, 419, 421, 443, 489, 509, 513, 516, 516, 536, 549, 557, 558, 588, 598, 602, 605, 617, 621, 627, 642, 649], "highest_longitudinal_frequency_at_gamma_cm-1": 675, "frequencies_at_zone_boundary_cm-1": {"q = (1/2, 0, 0)": [61, 61, 71, 71, 108, 108, 113, 113, 127, 127, 128, 128, 157, 157, 178, 178, 185, 185, 206, 206, 225, 225, 287, 287, 328, 328, 330, 330, 338, 338, 344, 344, 365, 365, 374, 374, 392, 392, 400, 400, 455, 455, 506, 506, 510, 510, 535, 535, 561, 561, 567, 567, 576, 576, 629, 629, 630, 630, 644, 644], "q = (0, 1/2, 0)": [70, 70, 72, 72, 100, 100, 108, 108, 124, 124, 134, 134, 173, 173, 183, 183, 188, 188, 225, 225, 228, 228, 231, 231, 317, 317, 328, 328, 333, 333, 346, 346, 354, 354, 378, 378, 391, 391, 427, 427, 471, 471, 487, 487, 513, 513, 526, 526, 534, 534, 567, 567, 610, 610, 613, 613, 636, 636, 645, 645], "q = (1/2, 0, 1/2)": [72, 72, 100, 100, 101, 101, 113, 113, 120, 120, 147, 147, 150, 150, 172, 172, 192, 192, 194, 194, 230, 230, 270, 270, 290, 290, 290, 290, 336, 336, 338, 338, 385, 385, 404, 404, 405, 405, 417, 417, 446, 446, 485, 485, 493, 493, 550, 550, 553, 553, 566, 566, 601, 601, 612, 612, 637, 637, 647, 647], "q = (0, 0, 1/2)": [76, 76, 83, 83, 92, 92, 120, 120, 124, 124, 143, 143, 156, 156, 177, 177, 193, 193, 199, 199, 229, 229, 270, 270, 275, 275, 295, 295, 329, 329, 341, 341, 388, 388, 396, 396, 401, 401, 408, 408, 466, 466, 483, 483, 502, 502, 542, 542, 558, 558, 571, 571, 581, 581, 629, 629, 646, 646, 647, 647], "q = (1/2, 1/2, 0)": [78, 78, 78, 78, 89, 89, 89, 89, 140, 140, 140, 140, 177, 177, 177, 177, 201, 201, 201, 201, 232, 232, 232, 232, 322, 322, 322, 322, 345, 345, 345, 345, 369, 369, 369, 369, 419, 419, 419, 419, 470, 470, 470, 470, 522, 522, 522, 522, 560, 560, 560, 560, 598, 598, 598, 598, 646, 646, 646, 646], "q = (1/2, 1/2, 1/2)": [80, 80, 80, 80, 100, 100, 100, 100, 132, 132, 132, 132, 179, 179, 179, 179, 207, 207, 207, 207, 233, 233, 233, 233, 275, 275, 275, 275, 346, 346, 346, 346, 392, 392, 392, 392, 426, 426, 426, 426, 460, 460, 460, 460, 517, 517, 517, 517, 548, 548, 548, 548, 623, 623, 623, 623, 637, 637, 637, 637], "q = (0, 1/2, 1/2)": [94, 94, 97, 97, 106, 106, 107, 107, 111, 111, 112, 112, 179, 179, 190, 190, 200, 200, 209, 209, 223, 223, 239, 239, 275, 275, 278, 278, 344, 344, 344, 344, 370, 370, 379, 379, 430, 430, 458, 458, 460, 460, 460, 460, 517, 517, 528, 528, 544, 544, 552, 552, 606, 606, 612, 612, 648, 648, 651, 651]}, "dispersion_cm-1": {"(ζ, 0, 0)": {"ζ = 0": [0, 0, 0, 78, 81, 104, 108, 116, 133, 139, 156, 160, 161, 162, 168, 175, 180, 187, 193, 209, 233, 240, 288, 291, 312, 320, 331, 333, 337, 337, 343, 344, 347, 364, 373, 377, 384, 388, 399, 421, 443, 451, 489, 509, 513, 516, 517, 536, 549, 557, 558, 588, 598, 602, 605, 617, 621, 639, 642, 649], "ζ = 1/4*": [35, 40, 62, 76, 80, 106, 108, 118, 131, 132, 145, 150, 156, 159, 173, 181, 183, 188, 190, 214, 224, 235, 287, 289, 320, 322, 325, 335, 335, 339, 346, 348, 354, 363, 376, 376, 385, 388, 397, 415, 448, 453, 498, 510, 511, 512, 525, 542, 543, 562, 562, 581, 582, 589, 620, 624, 625, 636, 642, 647], "ζ = 1/2": [61, 61, 71, 71, 108, 108, 113, 113, 127, 127, 128, 128, 157, 157, 178, 178, 185, 185, 206, 206, 225, 225, 287, 287, 328, 328, 330, 330, 338, 338, 344, 344, 365, 365, 374, 374, 392, 392, 400, 400, 455, 455, 506, 506, 510, 510, 535, 535, 561, 561, 567, 567, 576, 576, 629, 629, 630, 630, 644, 644]}, "(0, ζ, 0)": {"ζ = 0": [0, 0, 0, 78, 80, 104, 108, 116, 133, 139, 156, 161, 162, 168, 173, 179, 180, 187, 188, 209, 226, 240, 275, 291, 312, 321, 331, 333, 334, 337, 337, 344, 347, 364, 373, 377, 384, 388, 419, 421, 440, 443, 489, 509, 513, 516, 516, 536, 549, 557, 558, 588, 599, 602, 605, 617, 621, 627, 642, 675], "ζ = 1/4*": [37, 38, 71, 84, 86, 95, 100, 120, 120, 130, 147, 152, 170, 171, 177, 181, 187, 188, 194, 212, 225, 236, 260, 269, 317, 318, 324, 332, 332, 338, 344, 346, 348, 352, 374, 379, 398, 403, 405, 431, 438, 462, 490, 503, 512, 515, 515, 533, 541, 548, 558, 580, 603, 604, 615, 617, 625, 627, 641, 666], "ζ = 1/2": [70, 70, 72, 72, 100, 100, 108, 108, 124, 124, 134, 134, 173, 173, 183, 183, 188, 188, 225, 225, 228, 228, 231, 231, 317, 317, 328, 328, 333, 333, 346, 346, 354, 354, 378, 378, 391, 391, 427, 427, 471, 471, 487, 487, 513, 513, 526, 526, 534, 534, 567, 567, 610, 610, 613, 613, 636, 636, 645, 645]}, "(0, 0, ζ)": {"ζ = 0": [0, 0, 0, 78, 80, 104, 108, 116, 133, 139, 156, 160, 161, 162, 174, 175, 180, 188, 209, 213, 226, 240, 275, 291, 312, 320, 331, 333, 334, 337, 337, 347, 364, 373, 377, 380, 384, 388, 399, 419, 421, 451, 489, 509, 513, 516, 524, 536, 549, 558, 562, 588, 598, 602, 605, 617, 627, 642, 649, 656], "ζ = 1/4*": [40, 46, 77, 86, 94, 101, 103, 110, 128, 132, 142, 155, 156, 161, 176, 182, 189, 193, 203, 213, 215, 237, 273, 289, 289, 291, 308, 310, 332, 334, 338, 346, 378, 384, 386, 390, 392, 395, 402, 414, 440, 460, 496, 499, 503, 504, 528, 550, 554, 562, 568, 570, 579, 593, 622, 626, 639, 641, 649, 650], "ζ = 1/2": [76, 76, 83, 83, 92, 92, 120, 120, 124, 124, 143, 143, 156, 156, 177, 177, 193, 193, 199, 199, 229, 229, 270, 270, 275, 275, 295, 295, 329, 329, 341, 341, 388, 388, 396, 396, 401, 401, 408, 408, 466, 466, 483, 483, 502, 502, 542, 542, 558, 558, 571, 571, 581, 581, 629, 629, 646, 646, 647, 647]}}, "density_of_states": {"bin_width_cm-1": 40, "percent_of_modes": [0, 4, 10, 7, 10, 6, 3, 5, 8, 7, 6, 4, 6, 8, 4, 7, 4]}, "mean_frequency_cm-1": 344, "mean_frequency_by_element_cm-1": {"Lu": 127, "Cu": 277, "O": 438}, "debye_temperature_of_the_mean_frequency_K": 660, "widest_gap_cm-1": 0, "zero_point_energy_meV_per_atom": 64.0, "vibrational_free_energy_meV_per_atom": {"50 K": 64, "100 K": 62, "200 K": 53, "298 K": 36, "600 K": -53, "1000 K": -226}, "vibrational_entropy_J_per_K_mol_atoms": {"50 K": 1.4, "100 K": 5.1, "200 K": 13.1, "298 K": 20.1, "600 K": 35.2, "1000 K": 47.4}, "isochoric_heat_capacity_J_per_K_mol_atoms": {"50 K": 3.1, "100 K": 8.0, "200 K": 15.4, "298 K": 19.4, "600 K": 23.3, "1000 K": 24.3}, "isochoric_specific_heat_at_298_K_J_per_g_K": 0.338, "mean_on_site_force_constant_N_per_m": {"Lu": 204, "Cu": 389, "O": 199}, "rms_displacement_along_one_axis_at_298_K_Å": {"Lu": 0.066, "Cu": 0.066, "O": 0.075}, "rms_displacement_along_one_axis_at_0_K_Å": {"Lu": 0.03, "Cu": 0.036, "O": 0.053}, "rms_displacement_by_axis_at_298_K_Å": {"Lu": {"a": 0.065, "b": 0.064, "c": 0.069}, "Cu": {"a": 0.075, "b": 0.059, "c": 0.062}, "O": {"a": 0.082, "b": 0.07, "c": 0.073}}}, "structure": {"cell": {"a": 6.124, "b": 6.878, "c": 5.133}, "sites": [["Lu", "4c", 0.1036, 0.25, 0.4763], ["Cu", "4a", 0, 0, 0], ["O", "4c", 0.4499, 0.25, 0.6274], ["O", "8d", 0.1544, 0.5522, 0.7026]], "relaxed_in": "r²SCAN", "starting_structure": "a calculated one from the Open Quantum Materials Database"}, "ground_state": {"method": "r²SCAN", "program": "dft", "energy_above_hull_meV_per_atom": 47, "magnetic_order": "none"}, "notes_on_the_results": {"notes": ["The zone's boundary is listed only where a wave doubles the cell. The softest mode there has 67% of its kinetic energy on Lu, 22% on Cu and 11% on O, and moves the atoms mostly along c.", "The spectrum has no gap wider than 6 cm⁻¹.", "The remaining notes are on the crystal's structure and ground state.", "Learned potentials relaxed some other structures of this formula and put them higher, and DFT didn't calculate them, so one may still be lower.", "In r²SCAN, a gap as narrow as this crystal's is often half the real one, or less."]}, "run_times": {"this_property": ["r²SCAN single point, 81 runs: from 16 s (20 atoms, 256 k-points) to 3.1 min (40 atoms, 128 k-points) on 16 vCPUs (AMD EPYC), summing to 2.1 h.", "r²SCAN single point, 30 runs (80 atoms, 64 k-points): 1.8 to 7.7 min each on 16 vCPUs, summing to 2.4 h.", "r²SCAN DFPT permittivity and Born charges with their ground state (20 atoms, 180 k-points, further k-points of its own for the field's response): 92 s on 16 vCPUs (AMD EPYC).", "phonopy, phonon spectrum and thermal properties from given force constants (20 atoms): 8 s on 4 vCPUs (Intel Xeon).", "phonopy, phonon density of states from given force constants (20 atoms): 4 s on 4 vCPUs (Intel Xeon).", "phonopy, phonon dispersion from given force constants (20 atoms): 2 s on 4 vCPUs (Intel Xeon).", "Together these used 73 vCPU-hours."]}}